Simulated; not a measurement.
{"formula": "Cs3TlPu2Cl9", "space_group": "C2/m", "property": "relaxed structure and formation energy", "method": {"name": "r²SCAN+rVV10", "program": "dft", "known_error": "On compounds of Pa to Cm in our tests, with or without rVV10, it missed over 50 measured formation enthalpies by 0.07 to 0.08 eV per atom and 147 volumes by 2.2% on average."}, "notes": ["A learned potential took the relaxation's first steps, and DFT finished it. No distortion of lower symmetry was looked for, except any that an order of spins or orbitals brings, so the crystal may be unstable against one.", "The values with spin–orbit coupling rest on a further run, with no atom moved and the spins started along c. All the others leave it out. With Pa to Cm we haven't tested the coupling's effect on the formation energy against measurement, and it can differ much between functionals and between programs.", "The hull is built from a list of measured and predicted phases of these elements, in the same method. Most of those were relaxed by a learned potential and then loosely by DFT, which in a few left the potential's cell as it was.", "In our tests the cohesive energies of Th to Cm missed by up to 1 eV per atom.", "Without spin–orbit coupling, which lowers free atoms of Tl, Pb, Bi and Po, the cohesive energy is too high.", "The density takes Pu's mass number as 244.", "The states at the Fermi level are averaged over about 0.1 eV.", "A label such as Cs1 counts that element's sites, in the structure's order.", "The formation energy is relative to bcc Cs, hcp Tl, distorted δ-Pu (not its usual form, antiferromagnetic in r²SCAN+rVV10, unlike the real metal) and Cl₂ molecules.", "Our list of phases has no other structure of this formula, so none was compared.", "A partly filled 5f shell has several states in r²SCAN, and a calculation can end in one that is up to 0.1 eV per atom above the lowest, with another gap and another ranking of the magnetic orders. In our tests, r²SCAN's volumes for metals with moments on plutonium ran from 6% too small to 10% too large. An order of the 5f electrons can distort a crystal far more here than it really does: in our tests it strained a cubic one by 3.5%.", "The moments on plutonium are the spins alone, without the orbital moment, which opposes the spin and is usually as large or larger. The real moments on plutonium, and their order, may be quite different, and in many such metals they vanish. With five 5f electrons plutonium's real moment is about 1 μB at most, and with six it is zero, so a larger spin here doesn't mean a larger real moment.", "Plutonium has no stable isotope, so this crystal is radioactive.", "Without a U, r²SCAN+rVV10 can turn an insulating oxide or halide with moments into a metal.", "r²SCAN+rVV10 can give a metal moments that are too large, or that the real one lacks, and can choose the wrong order."], "caution": "Some of these results are doubtful; see the notes after them.", "values": {"formation_energy_eV_per_atom": -2.234, "energy_above_hull_meV_per_atom": 73, "cohesive_energy_eV_per_atom": 3.83, "band_gap_eV": 0.0, "states_at_fermi_level_per_eV_per_atom": 0.46, "unenhanced_sommerfeld_coefficient_mJ_per_K2_per_mol_of_atoms": 1.08, "density_g_per_cm3": 4.34, "volume_Å3_per_atom": 35.95, "magnetic_order": "ferromagnetic", "kind_of_order_is_decided_in_this_method": false, "net_moment_μB_per_formula_unit": 11.0, "formation_energy_with_spin_orbit_eV_per_atom": -2.195, "band_gap_with_spin_orbit_eV": 0.0, "states_at_fermi_level_with_spin_orbit_per_eV_per_atom": 0.47, "dimensions_of_bonding": 3, "is_polar": false, "nearest_neighbours_Å": {"Pu–Cl": 2.71, "Tl–Cl": 2.97, "Cs–Cl": 3.44}, "neighbours": {"Cs1": "12 Cl (2 at 3.44 and 10 at 3.92 to 4.20 Å, the nearest two 180° apart) [CsCl₁₂ cuboctahedron]", "Cs2": "11 Cl at 3.65 to 4.28 Å [1 more Cl at 4.74 Å]", "Tl": "6 Cl (2 at 2.97 and 4 at 3.05 Å) [TlCl₆ octahedron, angles 82 to 98°]", "Pu": "6 Cl at 2.71 to 2.84 Å [PuCl₆ octahedron, angles 83 to 97°]", "Cl1 and Cl2": "2 Pu at 2.79 to 2.84 Å (180° apart) and 4 Cs at 3.92 to 4.14 Å", "Cl3": "1 Pu at 2.71 Å, 1 Tl at 2.97 Å and 3 Cs (1 at 3.44 and 2 at 3.98 Å)", "Cl4": "1 Pu at 2.72 Å, 1 Tl at 3.05 Å and 4 Cs at 3.65 to 4.28 Å"}, "lowest_mixture_of_other_formulas": [{"formula": "Cs3PuCl6", "space_group": "C2/c", "share_of_atoms": 0.667, "formation_energy_eV_per_atom": -2.456, "structure_is_by_analogy": true}, {"formula": "PuCl3", "space_group": "P6_3/m", "share_of_atoms": 0.267, "formation_energy_eV_per_atom": -2.514, "structure_is_from": "the Materials Project"}, {"formula": "Tl", "share_of_atoms": 0.067}], "energy_above_that_mixture_meV_per_atom": 73}, "structure": {"cell": {"a": 13.754, "b": 7.834, "c": 10.013, "beta": 91.73}, "sites": [["Cs", "2a", 0, 0, 0], ["Cs", "4i", 0.3363, 0, 0.34], ["Tl", "2c", 0, 0, 0.5], ["Pu", "4i", 0.3275, 0, 0.8362], ["Cl", "2b", 0, 0.5, 0], ["Cl", "4e", 0.25, 0.25, 0], ["Cl", "4i", 0.1448, 0, 0.7262], ["Cl", "8j", 0.1145, 0.2567, 0.3376]], "relaxed_in": "r²SCAN+rVV10", "before_relaxation": {"source": "a calculated one from the Alexandria database", "space_group": "P-3m1", "cell": {"a": 8.103, "c": 10.023}, "sites": [["Cs", "1a", 0, 0, 0], ["Cs", "2d", "1/3", "2/3", 0.3621], ["Tl", "1b", 0, 0, 0.5], ["Pu", "2d", "1/3", "2/3", 0.844], ["Cl", "3e", 0.5, 0, 0], ["Cl", "6i", 0.1752, 0.8248, 0.686]]}}, "notes_on_the_results": {"notes": ["The crystal's relaxation moved far from the starting structure.", "The crystal's relaxation began in space group P-3m1 with 15 atoms in the primitive cell, and didn't keep that symmetry.", "Through its 6 Cl, Tl shares corners with 6 Pu. Through its 6 Cl, Pu shares corners with 3 Tl and 3 Pu (Pu–Cl–Pu 180°). That count leaves out Cs.", "The magnetic order is undecided, since the lowest states are too close to rank with confidence.", "The starting structure's symmetry leaves electrons in a partly filled degenerate level, so strains that split it were tried too, and led to this state.", "Spin–orbit coupling, which the search of orders leaves out, splits an f shell's levels by itself, so the real crystal may gain nothing by distorting.", "Any gap is under 0.05 eV. Its Fermi level lies about 0.1 eV above a gap of about 0.5 eV, with 1 electron between them for every 15 atoms. DFT can miss strong correlation in the 5f bands of plutonium, so the real states at the Fermi level may be quite different."]}, "run_times": {"relaxation_and_ground_state": ["The learned potential PET-OMat, first guess at the structure, which DFT may not use (15 atoms): 13 s on 4 vCPUs (AMD EPYC).", "r²SCAN+rVV10 single point, 2 runs (15 atoms, spin-polarised): 56 s (36 k-points, light settings) and 2.6 min (18 k-points) on 4 vCPUs (Intel Xeon).", "r²SCAN+rVV10 single point, 19 runs (spin-polarised): from 16 s to 2.9 min (both of those: 30 atoms, 36 k-points, light settings) on 16 vCPUs, summing to 21 min.", "r²SCAN+rVV10 relaxation, 6 runs (spin-polarised): from 3.5 min (30 atoms, 108 k-points, 2 steps) to 19 min (30 atoms, 45 k-points, 25 steps) on 16 vCPUs, summing to 53 min.", "r²SCAN+rVV10 relaxation, with its SCF unconverged (15 atoms, 72 k-points, spin-polarised, 15 steps): 19 min on 16 vCPUs (Intel Xeon).", "r²SCAN+rVV10 relaxation, unconverged (15 atoms, 72 k-points, spin-polarised, 31 steps): 66 min on 32 vCPUs (Intel Xeon).", "r²SCAN+rVV10 single point with band energies, 3 runs (15 atoms, 180 k-points, spin-polarised): from 2.5 min (bands at 30 k-points) to 7.8 min (bands at 144 k-points) on 16 vCPUs, summing to 15 min.", "r²SCAN+rVV10 single point with density of states (15 atoms, 36 k-points, 288-point k-mesh for the density of states, spin-polarised): 2.1 min on 16 vCPUs (Intel Xeon).", "r²SCAN+rVV10+SOC single point with density of states (15 atoms, 36 k-points, 288-point k-mesh for the density of states): 19 min on 32 vCPUs (Intel Xeon).", "Together these used 75 vCPU-hours."]}}